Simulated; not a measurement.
{"formula": "SrMnHfN3", "space_group": "P2_1/m", "property": "Bader charges", "method": {"name": "r²SCAN, with Bader's analysis of the density", "program": "our DFT code", "known_error": "In our tests on over 100 crystals, our DFT code's and VASP's mean charges of an element differed by 0.01 e in the median, and by about 0.3 e at most, in perchlorates, where our DFT code's match a calculation with all the electrons."}, "notes": ["Sites are numbered by element in the order of the structure's list, and are given only where an element's atoms differ by 0.05 e or more.", "A Bader charge is not an oxidation state: in a salt it's usually smaller, and in an alloy it also counts how the atoms share the space.", "Our own script averages the atoms' charges, and gives any maximum of the density on a bond between two like atoms of a non-metal or metalloid to those atoms.", "The values leave out spin–orbit coupling.", "The remaining notes are on the crystal's structure and ground state.", "r²SCAN can choose the wrong magnetic order, or give one to a crystal that really has none."], "caution": "The crystal's structure or ground state is in some doubt; see the notes after the results.", "structure": {"cell": {"a": 7.016, "b": 3.436, "c": 7.839, "beta": 104.54}, "sites": [["Sr", "2e", 0.1871, 0.25, 0.1952], ["Mn", "2e", 0.0852, 0.25, 0.6059], ["Hf", "2e", 0.6551, 0.25, 0.1387], ["N", "2e", 0.1303, 0.25, 0.8553], ["N", "2e", 0.5534, 0.25, 0.8633], ["N", "2e", 0.8314, 0.25, 0.435]], "relaxed_in": "r²SCAN", "starting_structure": "a calculated one from the Alexandria database"}, "values": {"mean_charges_e": {"Sr": 1.49, "Mn": 1.26, "Hf": 2.36, "N": -1.7}, "charges_of_unlike_sites_e": {"N1": -1.74, "N2": -1.84, "N3": -1.53}, "mean_basin_volumes_Å3": {"Sr": 18.3, "Mn": 9.8, "Hf": 11.3, "N": 16.8}}, "ground_state": {"method": "r²SCAN", "program": "our DFT code", "energy_above_hull_meV_per_atom": 100, "magnetic_order": "antiferromagnetic"}, "notes_on_the_results": {"notes": ["The remaining notes are on the crystal's structure and ground state.", "Calculated moments can open a gap as narrow as this crystal's in one that is really a metal, as r²SCAN's do in TaSe₂, though a real gap may also be wider."]}, "run_times": {"this_property": ["Our DFT code, r²SCAN single point with Bader charges (12 atoms, 224 k-points, spin-polarised): 37 s on 16 vCPUs (AMD EPYC)."]}}